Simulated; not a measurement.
{"formula": "YFe5Al7", "space_group": "Imm2", "property": "plasma frequency and Fermi velocity", "method": {"name": "r²SCAN", "program": "The DFT code and BoltzTraP2 26.3.1", "known_error": "In our tests on 28 metals, its plasma frequencies missed the measured ones by 13% in the median and were mostly too high, most of all in the magnets Fe and FeSn, at 1.7 and 2.6 times the measured."}, "notes": ["BoltzTraP2 interpolated the bands from 1245 irreducible k-points. The sums over the Fermi surface are at 300 K, without spin–orbit coupling. The plasma frequency is Drude's, unscreened. All electrons are taken to have one mean free path λ, which isn't calculated. Correlations that make electrons heavier are left out.", "These are the figures of the magnetic order that is given, and can change much with that order.", "The remaining notes are on the crystal's structure and ground state.", "r²SCAN can give a metal moments that are too large, or that the real one lacks, and can choose the wrong order."], "values": {"plasma_frequency_eV": 3.05, "rms_fermi_velocity_1e5_m_per_s": 3.66, "resistivity_times_mean_free_path_1e-16_ohm_m2": 22.0, "lowest_plasma_frequency_eV": 2.31, "highest_plasma_frequency_eV": 3.75, "resistivity_times_mean_free_path_along_best_axis_1e-16_ohm_m2": 15.9, "resistivity_times_mean_free_path_along_worst_axis_1e-16_ohm_m2": 34.6, "spin_polarisation_of_current_percent": 22}, "structure": {"cell": {"a": 4.985, "b": 8.699, "c": 8.701}, "sites": [["Y", "2a", 0, 0, 0], ["Fe", "2b", 0, 0.5, 0.2682], ["Fe", "8e", 0.2501, 0.2498, 0.7553], ["Al", "2a", 0, 0, 0.3453], ["Al", "2a", 0, 0, 0.6646], ["Al", "2b", 0, 0.5, 0.7307], ["Al", "4d", 0, 0.2889, 0.5004], ["Al", "4d", 0, 0.3439, 0.0105]], "relaxed_in": "r²SCAN", "starting_structure": "a calculated one from the Materials Project"}, "ground_state": {"method": "r²SCAN", "program": "dft", "energy_above_hull_meV_per_atom": 0, "magnetic_order": "ferromagnetic"}, "notes_on_the_results": {"notes": ["The plasma frequency is 3.75 eV along c, 2.90 along b and 2.31 along a, with a root mean square of 3.05.", "The resistivity times λ is 15.9 × 10⁻¹⁶ Ω m² along c, 22.2 along b and 34.6 along a, with a harmonic mean of 22.0.", "The mean plasma frequency is 2.38 eV for the majority spin and 1.91 eV for the minority spin, which add in squares. In these sums the two spins have 0.15 and 0.24 states per eV and atom, with root-mean-square velocities of 4.58 and 2.93 × 10⁵ m/s. With one relaxation time, the current's spin polarisation is 22%, in favour of the majority spin."]}, "run_times": {"this_property": ["r²SCAN single point with band energies, 9 runs (13 atoms, 600 k-points, spin-polarised): from 26 s (bands at 72 k-points) to 80 s (bands at 415 k-points) on 16 vCPUs (AMD EPYC), summing to 9.1 min.", "BoltzTraP2, band interpolation and Boltzmann transport, 4 runs (13 atoms): from 8 s (13 bands, 72 irreducible k-points) to 20 s (13 bands, 1,245 irreducible k-points) on 4 vCPUs (AMD EPYC), summing to 49 s.", "Together these used 2.5 vCPU-hours."]}}